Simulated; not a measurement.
{"formula": "K4ZnPu3O12", "space_group": "Im-3m", "property": "orbital make-up of the electronic states", "method": {"name": "r²SCAN+U (U = 1 eV on Pu), with Löwdin's projections of the states", "program": "dft", "known_error": "We haven't tested it with a U on an f shell, and without a U another choice of orbitals often changes a share by 10 to 60% of itself, and typically moves a centre by 0.1 eV, or by 0.3 for an early metal's d and 0.7 for a metal's p."}, "notes": ["The DFT code projects the states on free atoms' orbitals, made orthogonal by Löwdin's method, and our own script averages over energy, so counts and shares are approximate.", "A shell's centre is the mean energy of the middle 80% of its filled states, over all its element's atoms, and its marks are the means around their 10% and 90% points. Its count includes its share of the bonds, so a formally empty shell has one too.", "What a shell has below the lowest energy that is counted, as in the 2s bands of N, O and F, is left out, so its count can be short.", "In our tests against measurement (in arXiv:1505.05245 and arXiv:2007.11150), r²SCAN put the d states of Zn and Cd 1.6 to 3.2 eV too high.", "Energies are from the valence-band top, and states are counted down to −12 eV, or −17 for K 3p and Zn 3d. A shell may have gaps between its marks, so its centre is a mean and needn't be a level. Weight in a distant band can pull a mark far out, and the centre too.", "The U lowers the filled states of the shell that it acts on and raises the empty ones, so these figures depend on its size.", "In reality the 5f states of Pu are much changed by spin–orbit coupling and by correlation, which are left out, so their figures are only a rough guide.", "The shares of the highest filled and the lowest empty state are means over any states that are degenerate with them. Those within 0.3 eV can differ, since a flatter band nearby can outweigh that state.", "The rest of the states lies in shells that aren't named, such as most elements' outer s, or in no orbital, as between the atoms. Most metals' empty p shells aren't projected on, so their neighbours' counts and shares take in part of that weight.", "The d shell of Pu is wide enough to take in part of the neighbours' states, so its weight in the filled states can be too high.", "The remaining notes are on the crystal's structure and ground state.", "With spin–orbit coupling a gap in r²SCAN+U is usually too narrow, so it needn't be nearer the real one than the gap without.", "r²SCAN+U can choose the wrong magnetic order, or give one to a crystal that really has none."], "caution": "The crystal's structure or ground state is in some doubt; see the notes after the results.", "structure": {"cell": {"a": 8.37}, "sites": [["K", "8c", 0.25, 0.25, 0.25], ["Zn", "2a", 0, 0, 0], ["Pu", "6b", 0, 0.5, 0.5], ["O", "12d", 0.25, 0, 0.5], ["O", "12e", 0.2658, 0, 0]], "relaxed_in": "r²SCAN+U (U = 1 eV on Pu)", "starting_structure": "a calculated one from the Alexandria database"}, "values": {"filled_shells": {"K 3p": {"electrons_per_atom": 6.0, "centre_eV": -12.06, "lower_mark_eV": -12.1, "upper_mark_eV": -12.0}, "Zn 3d": {"electrons_per_atom": 10.0, "centre_eV": -5.68, "lower_mark_eV": -6.0, "upper_mark_eV": -4.6}, "Pu 6d": {"electrons_per_atom": 1.6, "centre_eV": -3.54, "lower_mark_eV": -4.4, "upper_mark_eV": -2.3}, "Pu 5f": {"electrons_per_atom": 4.7, "centre_eV": -2.03, "lower_mark_eV": -3.4, "upper_mark_eV": -0.5}, "O 2p": {"electrons_per_atom": 4.6, "centre_eV": -2.55, "lower_mark_eV": -4.2, "upper_mark_eV": -1.0}}, "shares_within_0.3_eV_of_the_valence_band_top_percent": {"Pu 5f": 56, "O 2p": 40, "Pu 6d": 1, "the rest": 3}, "shares_within_0.3_eV_of_the_conduction_band_bottom_percent": {"Pu 5f": 76, "O 2p": 19, "Pu 6d": 1, "the rest": 4}, "shares_of_the_highest_filled_state_percent": {"Pu 5f": 49, "O 2p": 47, "Pu 6d": 1, "the rest": 2}, "shares_of_the_lowest_empty_state_percent": {"Pu 5f": 82, "O 2p": 13, "Pu 6d": 1, "the rest": 4}}, "ground_state": {"method": "r²SCAN+U", "program": "dft", "energy_above_hull_meV_per_atom": 71, "magnetic_order": "antiferromagnetic"}, "notes_on_the_results": {"notes": ["The highest energy at which K 3p holds most of the states is −11.93 eV, and the next band begins 5.80 eV above that.", "The remaining notes are on the crystal's structure and ground state.", "The ground state's moments on plutonium are the spins alone, without the orbital moments that spin–orbit coupling brings. The real moments on plutonium, and their order, may be quite different, or they may vanish.", "An order of the f orbitals strains the crystal by up to 0.3% and shifts atoms by up to 0.06 Å, which is averaged out in the structure that is given.", "The electrons with a U may settle in several states, and this is the lowest that a search found in this cell.", "The ground state's band edges weren't searched for again with spin–orbit coupling, so its gap with that may be too wide."]}, "run_times": {"this_property": ["r²SCAN+U single point with density of states (40 atoms, 3×3×3 k-mesh, 7×7×7 k-mesh for the density of states, spin-polarised): 2.5 min on 16 vCPUs (AMD EPYC)."]}}